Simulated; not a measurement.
{"formula": "Sr3Ga3Ge2TaO14", "space_group": "P321", "property": "lattice thermal conductivity", "of": {"temperature_K": 300}, "method": {"name": "the phonons' Boltzmann equation with three-phonon, four-phonon and isotope scattering, and wave-like tunnelling between branches, on forces from r²SCAN", "program": "The DFT code, phono3py 4.13 and FourPhonon 1.3, with our own scripts for the force constants", "known_error": "In our test of r²SCAN near 300 K on 44 crystals that are bonded in three dimensions, it lay typically 13% above single crystals' measured values and 50% above polycrystals', and one in ten was off by a factor of 2."}, "notes": ["The crystal is taken as perfectly ordered, and any mixing of its elements on one kind of site, as in a solid solution, would usually lower the conductivity, and greatly if their masses differ widely.", "The conductivity is a mean over directions, for the perfect lattice as it is at 0 K, whether or not that survives to this temperature.", "The force constants were fitted to the forces in 62 randomly displaced supercells, with Born charges found by perturbation theory with r²SCAN.", "The strongest bonds set the cubic forces' share, which says little of a loosely held atom.", "The carriers' medians are weighted by the heat that each mode carries, and that of the free path needn't be the product of the other two. These medians follow whichever modes still carry the heat, so more scattering can raise them.", "Branches are counted from the lowest at each wavevector.", "The phonons' mesh has 225 wavevectors, and a listed mode's share of the heat is that of all its equivalent wavevectors together. The modes nearest Γ also stand for the longer waves that the mesh misses, so their shares, and those of the lowest frequencies, depend on the mesh. The four-phonon rates are sampled at random, so the lifetime and share of a mode that is scattered mostly that way can be far off.", "Tunnelling between branches is in the conductivity, and is left out of the shares of the heat and of the medians.", "The grains' walls are taken to scatter every phonon. The values by axis within one grain have the bulk crystal's tunnelling.", "An element's sites are numbered in the order in which the structure lists them.", "Wavevectors q are in the reciprocal axes of the conventional cell.", "The values leave out spin–orbit coupling.", "The remaining notes are on the crystal's structure and ground state.", "In a wide-gap oxide of Ti, V, Nb, Ta, Mo or W, the gap in r²SCAN is typically 0 to 15% below the measured edge of absorption, by our tests."], "values": {"conductivity_W_per_m_K": 1.7, "conductivity_by_axis_W_per_m_K": {"a": 1.4, "b": 1.4, "c": 2.2}, "isotopically_pure_conductivity_W_per_m_K": 1.7, "conductivity_in_100_nm_grains_W_per_m_K": 1.5, "conductivity_by_axis_within_one_100_nm_grain_W_per_m_K": {"a": 1.3, "b": 1.3, "c": 1.9}, "frequency_below_which_heat_is_carried_in_100_nm_grains_cm-1": {"50%": 57, "90%": 262}, "percent_of_heat_by_the_lowest_three_branches_in_100_nm_grains": 59, "lattice_thermal_diffusivity_mm2_per_s": 0.73, "isochoric_heat_capacity_MJ_per_m3_K": 2.32, "heat_carriers": {"median_free_path_nm": 11, "median_speed_km_per_s": 2.3, "median_lifetime_ps": 5.1, "percent_of_heat_capacity_that_carries_half_the_heat": 0.9}, "frequency_below_which_heat_is_carried_cm-1": {"50%": 50, "90%": 232}, "percent_of_heat_by_frequency_cm-1": {"0 to 50": 49, "50 to 100": 27, "100 to 150": 7, "150 to 200": 4, "200 to 250": 4, "250 to 300": 2, "300 to 350": 2, "over 350": 5}, "percent_of_heat_by_branch": {"1": 30, "2": 30, "3": 6, "4": 4, "5": 3, "6": 2, "7 to 69": 25}, "modes_that_carry_the_most_heat": [{"branch": 1, "at": "q = (1/5, 0, 0)", "equivalent_wavevectors": 6, "frequency_cm-1": 25, "speed_km_per_s": 2.6, "lifetime_ps": 20, "percent_of_heat": 7.6}, {"branch": 2, "at": "q = (1/5, 0, 0)", "equivalent_wavevectors": 6, "frequency_cm-1": 28, "speed_km_per_s": 2.9, "lifetime_ps": 12, "percent_of_heat": 5.6}, {"branch": 1, "at": "q = (0, 1/5, 1/9)", "equivalent_wavevectors": 6, "frequency_cm-1": 31, "speed_km_per_s": 2.5, "lifetime_ps": 16, "percent_of_heat": 4.4}, {"branch": 2, "at": "q = (0, 0, 1/9)", "equivalent_wavevectors": 2, "frequency_cm-1": 23, "speed_km_per_s": 3.1, "lifetime_ps": 27, "percent_of_heat": 3.9}, {"branch": 2, "at": "q = (1/5, 0, 1/9)", "equivalent_wavevectors": 6, "frequency_cm-1": 35, "speed_km_per_s": 2.8, "lifetime_ps": 11, "percent_of_heat": 3.9}, {"branch": 1, "at": "q = (0, 0, 1/9)", "equivalent_wavevectors": 2, "frequency_cm-1": 22, "speed_km_per_s": 3.0, "lifetime_ps": 29, "percent_of_heat": 3.8}, {"branch": 2, "at": "q = (1/5, 1/5, 1/9)", "equivalent_wavevectors": 12, "frequency_cm-1": 50, "speed_km_per_s": 2.5, "lifetime_ps": 6.8, "percent_of_heat": 3.1}, {"branch": 1, "at": "q = (1/5, 0, 1/9)", "equivalent_wavevectors": 6, "frequency_cm-1": 33, "speed_km_per_s": 2.5, "lifetime_ps": 10, "percent_of_heat": 2.9}], "heat_capacity_weighted_anharmonic_linewidth_percent_of_frequency": 3.0, "cubic_forces_at_classical_thermal_displacements_percent_of_harmonic": 16, "four_phonon_percent_of_heat_carrying_phonons_scattering": 16, "tunnelling_percent_of_conductivity": 27}, "structure": {"cell": {"a": 8.395, "c": 5.118}, "sites": [["Sr", "3e", 0.4248, 0, 0], ["Ga", "3f", 0.7516, 0, 0.5], ["Ge", "2d", "1/3", "2/3", 0.4688], ["Ta", "1a", 0, 0, 0], ["O", "2d", "1/3", "2/3", 0.8038], ["O", "6g", 0.0905, 0.2183, 0.7674], ["O", "6g", 0.1589, 0.6951, 0.3204]], "relaxed_in": "r²SCAN", "starting_structure": "a calculated one from the Materials Cloud three-dimensional crystals database, as copied in the data set Massive Atomic Diversity"}, "ground_state": {"method": "r²SCAN", "program": "dft", "energy_above_hull_meV_per_atom": 0, "magnetic_order": "none"}, "notes_on_the_results": {"notes": ["The conductivity would be 19% higher without four-phonon scattering, and unchanged in the relaxation-time approximation.", "Our own correction for the longest sound waves, which phono3py's mesh samples poorly, gives 12% of the conductivity.", "Tunnelling isn't calculated again for the mean values without four-phonon scattering, with one isotope of each element and in grains, but is held at 0.46 W/(m K).", "By the fitted force constants, the lowest optical mode at Γ is 57 cm⁻¹, with 67% of its kinetic energy on O (63% on O3) and 24% on Sr; and the lowest mode of the waves that double the cell, at M, is 52 cm⁻¹, moving the atoms mostly perpendicular to c, with 31% of its kinetic energy on Ta, 23% on Sr, 20% on O (12% on O2) and 17% on Ga.", "A separate calculation of its harmonic spectrum, by frozen waves, found no imaginary mode at its own wavevectors."]}, "run_times": {"this_property": ["Drawing of randomly displaced supercells: 2 s on 4 vCPUs (AMD EPYC).", "r²SCAN single point, 64 runs: from 9 s (69 atoms, 4 k-points) to 36 s (115 atoms, 2×2×2 k-mesh) on 16 vCPUs (AMD EPYC), summing to 18 min.", "r²SCAN single point, 2 runs (92 atoms, 2 k-points): 40 to 42 s each on 4 vCPUs (AMD EPYC).", "r²SCAN DFPT permittivity and Born charges with their ground state (23 atoms, 36 k-points, further k-points of its own for the field's response): 22 s on 16 vCPUs (AMD EPYC).", "phono3py and FourPhonon, phonon Boltzmann transport with three-phonon scattering and randomly sampled four-phonon processes, after a fit of force constants to given forces (23 atoms, 225 three-phonon q-points): 2.7 min on 16 vCPUs (Intel Xeon).", "Together these used 5.6 vCPU-hours."]}}